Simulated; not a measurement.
{"formula": "Ag3VSe4", "space_group": "P-43m", "property": "spin–orbit splittings at the band edges", "method": {"name": "r²SCAN with spin–orbit coupling", "program": "dft", "known_error": "In our tests on 11 semiconductors with no atom heavier than tellurium, r²SCAN's split-off energies were typically 5% under the measured ones (in Carrier and Wei, arXiv:cond-mat/0403409), while its gaps are usually too narrow, and its spin splittings have had only one test against measurement (Sakano et al., arXiv:1205.3005)."}, "notes": ["The bands, and so the gap, were made self-consistent with spin–orbit coupling, with no atom moved.", "The remaining notes are on the crystal's structure and ground state.", "r²SCAN+rVV10 puts Cu's and Ag's filled d levels too high, so such a compound's gap is typically 0.6 to 1.1 eV too narrow, and can close."], "structure": {"cell": {"a": 6.086}, "sites": [["Ag", "3c", 0, 0.5, 0.5], ["V", "1b", 0.5, 0.5, 0.5], ["Se", "4e", 0.2734, 0.2734, 0.2734]], "relaxed_in": "r²SCAN+rVV10", "starting_structure": "a calculated one, made by putting other elements into a structure from the Materials Project or the Crystallography Open Database and relaxing it with the learned potential PET-OMat"}, "values": {"r²SCAN_gap_without_the_coupling_eV": 0.79, "r²SCAN_gap_with_the_coupling_eV": 0.77, "valence_top_at": "R", "conduction_bottom_at": "Γ", "valence_split_off_energy_eV": 0.063, "valence_spin_splitting_meV": 0, "conduction_spin_splitting_meV": 0}, "ground_state": {"method": "r²SCAN+rVV10", "program": "dft", "energy_above_hull_meV_per_atom": 66, "magnetic_order": "none"}, "notes_on_the_results": {"notes": ["Without the coupling, the valence edge at R has three levels within 1.0 meV. With it, the second pair of levels there lies under 1 meV lower than the first, and the third 63 meV lower. That fits one threefold level which the crystal field has split, with a split-off energy of 63 meV, though the levels' orbitals weren't examined.", "Without the coupling, the conduction edge isn't a threefold level that lies clear of the other bands, so it gets no split-off energy.", "Spins at the valence edge: the band's two branches lie within 1 meV of each other. At R the level is fourfold, or nearly, so no one linear coefficient describes it.", "Spins at the conduction edge: the band's two branches lie within 1 meV of each other. At Γ the level is fourfold, or nearly, so no one linear coefficient describes it.", "The remaining notes are on the crystal's structure and ground state.", "The crystal's relaxation began in space group Cmm2 with 8 atoms in the primitive cell, and ended within 0.03 Å of the higher symmetry of space group P-43m."]}, "run_times": {"this_property": ["r²SCAN single point, 2 runs (8 atoms): 10 s (48 k-points) and 18 s (180 k-points) on 4 vCPUs (AMD EPYC).", "r²SCAN single point with band energies, 2 runs (8 atoms, 96 k-points): 26 s (bands at 56 k-points) and 41 s (bands at 113 k-points) on 4 vCPUs (AMD EPYC).", "r²SCAN+SOC single point with band energies (8 atoms, 96 k-points, with a search for the band edges over many further k-points): 48 s on 16 vCPUs (AMD EPYC).", "Together these used 19 vCPU-minutes."]}}